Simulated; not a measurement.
{"step": "CHNH2* → CHNH* + H*", "face": "D0₂₃-ZrAl₃(110)", "about": "Part of a network of reactions for the thermal atomic layer deposition of ZrAl3 on itself. The slab was cut from the crystal at rev-vdW-DF2's lattice (a = 4.007, c = 17.296 Å), and is 8.6 Å thick, with its lowest 57% of atoms held and Al outermost. In rev-vdW-DF2 it had the lowest surface energy of 26 endings of 5 low-index faces that aren't polar, each in its smallest cell, at chemical potentials midway between those of the film's equilibria with its two neighbouring solids. In rev-vdW-DF2's tests of this slab with Cl, CO and an adatom, a finer k-mesh than the energies' moved an energy of adsorption by up to 0.03 eV (1.9%), a wider cell (where the site was the same) by 0.01 eV (0.7%), and more held layers by 0.05 eV (3.6%), where the percentages are of those energies' mean size. The film is taken to be this form of the crystal, though it may grow in another, or be amorphous.", "method": "Plane-wave PAW DFT in our DFT code. rev-vdW-DF2 made the structures and vibrations, from starts that learned potentials proposed, and r²SCAN+rVV10, optB88-vdW and RPBE are single points on those structures. optB88-vdW is close kin to rev-vdW-DF2, so their agreement shows little, and RPBE has no dispersion, so it binds large fragments too weakly. A star marks what is adsorbed. Each fragment is alone in its cell on a clean face, where a film that grows is crowded and rough. Energies are electronic, with no zero-point energy unless they say so. The slab is Al66Zr18, with its lowest 48 atoms held, in a cell of 1.47 nm² by 25 Å, with a dipole correction. Its k-mesh is 2×2 shifted for structures and 3×3 shifted for energies, which are extrapolated from a Gaussian smearing of 0.2 eV. Each energy had a search for lower electronic states. rev-vdW-DF2's also tested for a magnet, and the other methods have spin only where it found one. Wavenumbers are with the slab held still, so by the reduced mass the stretch of a bond to one of its atoms is too low, by up to about half where that atom is much the lighter. Reactants and products are each at their lowest found, and apart, from runs that aren't among those timed here. Atoms count as bonded within 1.22 times the sum of their covalent radii plus 0.1 Å, and hollows of different stacking aren't told apart.", "search": "The learned potential PET-MAD began 18 scans and 40 guesses with the bonds half made, and refined the lowest, which it also tried at 24 other places. Another learned potential climbed from 32 copies of the lowest tops. DFT tried 3 of the lowest paths, and a lower one may exist. Moves between sites and conformers are taken to be faster than the step. One calculator jumped between all these structures, which is the likely cause of any warning on its trajectory's energy.", "known_errors": ["Against 15 barriers of small molecules on Ru, Rh, Ir and NiAl, derived from measurements (three are those of functionals that match molecular beams, one of them RPBE), the mean absolute error was 0.41 eV (46% of the mean size) in rev-vdW-DF2, 0.50 (55%) in r²SCAN+rVV10, 0.35 (39%) in optB88-vdW and 0.16 (18%) in RPBE. On average rev-vdW-DF2 put the 7 from the gas 0.56 eV (77%) too low, the 5 splittings on the surface 0.29 eV (31%) too low and the 3 recombinations 0.28 eV (22%) too high. In rev-vdW-DF2, 29 differences between them of over 0.2 eV (0.87 on average) were 58% off, and 86% had the right sign. So rev-vdW-DF2 missed our pass mark (0.2 eV and 25%, with differences under 50% off and 85% right in sign). RPBE met it. Trends between faces are barely tested. No measured case had a halogen, a precursor or a large ligand, or was on Mo or a silicide.", "A random 162 steps were searched again on PET-MAD alone, about three times as hard and from another seed. In rev-vdW-DF2 its top was over 0.1 eV lower (about 14% of a typical barrier) in 24, and that much higher in 11. Only 10 of the lower ones were converged saddles that lead to the products, and those were at most 0.5 eV lower.", "As a test of the program alone, VASP made r²SCAN+rVV10 single points on the same structures for 1099 steps of smaller fragments without spin. Its barriers differed from our DFT code's by a mean 0.004 eV (0.6% of their mean size), and by at most 0.03."], "outcome": "The top is a saddle that was converged on DFT's forces, with a negative curvature along its mode. DFT relaxations from its two sides gave the structures before and after it. Those could stop at 0.05 eV/Å, so either may be a shelf and no true minimum.", "top_above_the_reactants_eV": {"rev-vdW-DF2": 0.93, "r²SCAN+rVV10": 1.05, "optB88-vdW": 0.99, "RPBE": 1.09, "range": "0.16 eV, 16% of their mean size (0.12 eV without RPBE)"}, "reaction_energy_eV": {"rev-vdW-DF2": -0.57, "r²SCAN+rVV10": -0.53, "optB88-vdW": -0.59, "RPBE": -0.43, "range": "0.16 eV, 30% of their mean size (0.06 eV without RPBE)", "signs": "agree"}, "rates": {"about": "By transition-state theory, at kT/h over the highest in free energy of the top and the two sides, with no tunnelling, diffusion or count of equivalent paths. Where two fragments meet, a constant is per site, and is to be multiplied by both coverages. The adsorbate's atoms vibrate harmonically on a rigid slab, with imaginary modes and those under 50 cm⁻¹ raised to that, which understates the entropy of what is loosely bound.", "°C": [200, 300, 400], "forward": {"rev-vdW-DF2_zero_point_change_to_the_top_eV": -0.18, "rev-vdW-DF2_prefactor_over_the_top_at_300_°C_per_s": "4.3e+12", "log10_rate_constant_per_s": {"rev-vdW-DF2": [4.5, 6.0, 7.0], "r²SCAN+rVV10": [3.3, 5.0, 6.1], "optB88-vdW": [3.9, 5.5, 6.6], "RPBE": [2.8, 4.6, 5.8], "range": [1.7, 1.4, 1.2], "range_without_RPBE": [1.2, 1.0, 0.9]}}, "backward": {"rev-vdW-DF2_zero_point_change_to_the_top_eV": -0.03, "rev-vdW-DF2_prefactor_over_the_top_at_300_°C_per_s": "9.1e+12", "log10_rate_constant_per_s": {"rev-vdW-DF2": [-2.9, -0.1, 1.9], "r²SCAN+rVV10": [-3.6, -0.7, 1.4], "optB88-vdW": [-3.6, -0.7, 1.4], "RPBE": [-3.0, -0.2, 1.8], "range": [0.7, 0.6, 0.5], "range_without_RPBE": [0.7, 0.6, 0.5]}}}, "in_rev-vdW-DF2": {"apart": {"CHNH2*": "C to 2 Al and 1 Zr; N to 1 Al", "CHNH*": "C to 1 Al and 1 Zr; N to 1 Al and 1 Zr", "H*": "H to 2 Al"}, "along_the_path": {"before": {"eV_against_the_top_on_the_structures_mesh": -0.91, "parting_N3–H5_Å": 1.03, "bonded": "C to 2 Al and 1 Zr; N to 1 Al"}, "top": {"eV_against_the_top_on_the_structures_mesh": 0.0, "parting_N3–H5_Å": 1.26, "bonded": "C to 1 Al and 1 Zr; N to 1 Al and 1 Zr; H to 1 Zr"}, "after": {"eV_against_the_top_on_the_structures_mesh": -1.05, "parting_N3–H5_Å": 2.35, "bonded": "C to 1 Al and 1 Zr; N to 1 Al and 1 Zr; H to 2 Al and 1 Zr"}}, "at_the_top": {"bonds_to_the_slab_Å": {"C1–Al(s)": [1.95], "C1–Zr(s)": [2.49], "N3–Al(s)": [2.02], "N3–Zr(s)": [2.54], "H5–Zr(s)": [2.11]}, "own_bonds_Å": {"C1–H2": 1.1, "C1–N3": 1.44, "N3–H4": 1.03, "N3–H5": 1.26}, "bader_charge_e": -1.55, "bader_charges_e": {"C1": -0.61, "H2": 0.01, "N3": -1.3, "H4": 0.38, "H5": -0.03}, "work_function_eV": {"clean": 4.21, "with_it": 3.92}, "d_band_centre_of_the_bonded_atoms_when_clean_eV": 1.24, "largest_move_of_a_slab_atom_Å": 0.32, "wavenumbers_cm-1": "850i 226 276 381 419 534 644 695 974 1033 1093 1245 1546 2998 3248", "structure_Å": "C1 0.00 0.00 0.96; H2 -0.16 0.85 1.64; N3 -1.01 -1.02 1.04; H4 -1.52 -1.07 1.94; H5 -2.06 -0.71 0.42; Zr(s) -1.03 -0.04 -1.30; Al(s) 1.67 -0.55 0.13; Al(s) -0.43 -2.74 0.15"}}, "run_times": ["a search for a fragment's poses with the learned potential PET-MAD (89 atoms): 399 s on 16 vCPUs (Intel Xeon).", "a search for a step's saddles with the learned potential PET-MAD (89 atoms): 1,607 s on 16 vCPUs (AMD EPYC).", "rev-vdW-DF2 search for a saddle and its ends in our DFT code, with the learned potential PET-MAD choosing the steps (89 atoms): 626 s on 16 vCPUs (AMD EPYC).", "rev-vdW-DF2 relaxation of a slab in our DFT code (84 atoms): 34 s on 16 vCPUs (Intel Xeon).", "rev-vdW-DF2 single point on a slab in our DFT code, with a search for lower electronic states, 3 runs (84 to 89 atoms): 63 to 704 s each on 16 vCPUs (AMD EPYC, Intel Xeon).", "r²SCAN+rVV10 single point on a slab in our DFT code, with a search for lower electronic states, 2 runs (84 to 89 atoms): 99 to 250 s each on 16 vCPUs (AMD EPYC, Intel Xeon).", "optB88-vdW single point on a slab in our DFT code, with a search for lower electronic states, 2 runs (84 to 89 atoms): 56 to 162 s each on 16 vCPUs (AMD EPYC, Intel Xeon).", "RPBE single point on a slab in our DFT code, with a search for lower electronic states, 2 runs (84 to 89 atoms): 31 to 49 s each on 16 vCPUs (AMD EPYC, Intel Xeon).", "searches for saddles and their ends with a learned potential, and not DFT (89 atoms): 13 s on one shared H100.", "rev-vdW-DF2 force constants of an adsorbate by finite differences in our DFT code (89 atoms): 712 s on 16 vCPUs (Intel Xeon)."]}